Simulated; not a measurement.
{"formula": "CoO2", "space_group": "P-3m1", "property": "magnetic ground state among collinear orders", "method": {"name": "r²SCAN+U+rVV10 (U = 2.3 eV on Co)", "program": "dft", "known_error": "On oxides and halides with a U in our tests, it told rightly whether a magnet has a net moment or is an antiferromagnet in 158 of 184, missed measured ordered moments by 0.3 μB on average, and gave an order to 10 of 11 that really have none. Its competing phases and elements may have used one too. Put on one zero, their energies agreed within 0.13 meV per atom in nine of ten, but about one magnetic run in fifty ended in another state."}, "notes": ["The moments are spins alone, and a site's is that within a sphere whose radius is about 0.4 of its atom's shortest bond.", "A real form can lie above another if it is made at high pressure or temperature. DFT can also misrank two forms, as r²SCAN puts rutile above anatase, and hcp Co above bcc.", "In our tests on oxides, the gap in r²SCAN with a U missed measured ones by 0.5 eV on average, and was about as often too wide as too narrow."], "caution": "Some of these results are doubtful; see the notes after them.", "values": {"magnetic_order": "antiferromagnetic", "kind_of_order_is_decided_in_this_method": false, "net_moment_μB_per_formula_unit": 0.0, "site_moments_μB": {"Co": [1.04, -1.04]}, "list_of_orders": [{"order": "the ground state's order (spins opposed in 2/3 of the Co–Co pairs at 2.81 Å, all at 4.36 Å and 2/3 at 4.86 Å)", "energy_meV_per_magnetic_atom": -17.0}, {"order": "spins opposed in 2/3 of the Co–Co pairs at 2.81 Å, half at 4.36 Å and 2/3 at 4.86 Å", "energy_meV_per_magnetic_atom": -16.8}, {"order": "spins opposed in 2/3 of the Co–Co pairs at 2.81 Å, none at 4.36 Å and 2/3 at 4.86 Å", "energy_meV_per_magnetic_atom": -16.6}, {"order": "spins opposed in 2/3 of the Co–Co pairs at 2.81 Å, all at 4.36 Å and 1/3 at 4.86 Å", "energy_meV_per_magnetic_atom": -15.2}, {"order": "parallel spins", "energy_meV_per_magnetic_atom": 0}]}, "structure": {"cell": {"a": 2.803, "c": 4.345}, "sites": [["Co", "1a", 0, 0, 0], ["O", "2d", "1/3", "2/3", 0.2145]], "relaxed_in": "r²SCAN+U+rVV10 (U = 2.3 eV on Co)", "starting_structure": "a calculated one from the Materials Project"}, "ground_state": {"method": "r²SCAN+U+rVV10", "program": "dft", "energy_above_hull_meV_per_atom": 201}, "notes_on_the_results": {"notes": ["By their coarse meshes of k-points, the list's energies can be several meV off.", "Another structure of this formula, one from our own calculations in space group Pnnm, lies 86 meV per atom below the crystal.", "The magnetic order is undecided, since the states that were compared may fill their orbitals differently. The values are for the one that ends lowest. Spins are opposed in 2/3 of the Co–Co pairs at 2.80 Å. The spins form alternating (011) layers, 2.1 Å apart.", "This is the lowest state found from 15 collinear starts. The list's distances and energies, per Co, are from rougher runs with fewer k-points, on the structure relaxed from parallel spins. With the two compared states relaxed and with the full k-points, this state lies 20 meV per Co below parallel spins. The list leaves out further states, from −15.1 up.", "This order drops a symmetry axis through the Co ions, whose partly filled d level can then take a filling of its orbitals that parallel spins may have missed. So its difference from parallel spins may not be a coupling of the spins, and the order is in doubt.", "In its magnetic order, a distortion strains the crystal by up to 0.9%, which is averaged out in the structure that is given.", "The electrons with a U may settle in several states, and this is the lowest that a search found in this cell. A run that starts from free atoms' orbitals, with high parallel spins, ends instead in a metal with moments of 2.4 μB. That lies 399 meV per atom above the lowest state that a search of the orbitals finds, with both on a starting guess that a learned potential had relaxed and DFT hadn't."]}}